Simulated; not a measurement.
{"formula": "Ca2MgMnSe4", "space_group": "P2/m", "property": "orbital make-up of the electronic states", "method": {"name": "r²SCAN, with Löwdin's projections of the states", "program": "our DFT code", "known_error": "In our tests on 61 crystals, our DFT code and VASP agreed within 0.05 eV on a centre and 1 point on a share nine times in ten, but another choice of orbitals often changes a share by 10 to 60% of itself, and typically moves a centre by 0.1 eV, or by 0.3 for an early metal's d and 0.7 for a metal's p."}, "notes": ["Our DFT code projects the states on free atoms' orbitals, made orthogonal by Löwdin's method, and our own script averages over energy, so counts and shares are approximate.", "A shell's centre is the mean energy of the middle 80% of its filled states, over all its element's atoms, and its marks are the means around their 10% and 90% points. Its count includes its share of the bonds, so a formally empty shell has one too.", "Energies are from the valence-band top, and states are counted down to −12 eV, or −17 for Se 4p. A shell may have gaps between its marks, so its centre is a mean and needn't be a level. Weight in a distant band can pull a mark far out, and the centre too.", "The shares of the highest filled and the lowest empty state are means over any states that are degenerate with them. Those within 0.3 eV can differ, since a flatter band nearby can outweigh that state.", "The rest of the states lies in shells that aren't named, such as most elements' outer s, or in no orbital, as between the atoms. Most metals' empty p shells aren't projected on, so their neighbours' counts and shares take in part of that weight.", "The empty d shell of Ca is projected on for the shares, and not for the counts.", "The d shell of Ca is wide enough to take in part of the neighbours' states, so its weight in the filled states can be too high.", "These states are calculated without spin–orbit coupling, which would split Se 4p.", "The remaining notes are on the crystal's structure and ground state.", "r²SCAN can choose the wrong magnetic order, or give one to a crystal that really has none."], "caution": "The crystal's structure or ground state is in some doubt; see the notes after the results.", "values": {"filled_shells": {"Mn 3d": {"electrons_per_atom": 5.3, "centre_eV": -2.77, "lower_mark_eV": -3.7, "upper_mark_eV": -1.0}, "Se 4p": {"electrons_per_atom": 5.3, "centre_eV": -2.24, "lower_mark_eV": -3.9, "upper_mark_eV": -0.8}}, "shares_within_0.3_eV_of_the_valence_band_top_percent": {"Se 4p": 68, "Mn 3d": 23, "Ca 3d": 6, "the rest": 3}, "shares_within_0.3_eV_of_the_conduction_band_bottom_percent": {"Mn 3d": 57, "Ca 3d": 29, "Se 4p": 2, "the rest": 11}, "shares_of_the_highest_filled_state_percent": {"Se 4p": 75, "Mn 3d": 19, "Ca 3d": 6, "the rest": 1}, "shares_of_the_lowest_empty_state_percent": {"Mn 3d": 52, "Ca 3d": 34, "Se 4p": 1, "the rest": 12}}, "structure": {"cell": {"a": 6.968, "b": 4.032, "c": 6.986, "beta": 109.55}, "sites": [["Ca", "1a", 0, 0, 0], ["Ca", "1f", 0, 0.5, 0.5], ["Mg", "1e", 0.5, 0.5, 0], ["Mn", "1g", 0.5, 0, 0.5], ["Se", "2m", 0.2706, 0, 0.7565], ["Se", "2n", 0.2716, 0.5, 0.2579]], "relaxed_in": "r²SCAN", "starting_structure": "a calculated one from the Alexandria database"}, "ground_state": {"method": "r²SCAN", "program": "our DFT code", "energy_above_hull_meV_per_atom": 43, "magnetic_order": "antiferromagnetic"}, "notes_on_the_results": {"notes": ["The remaining notes are on the crystal's structure and ground state.", "Without a U, the gap in r²SCAN of a compound with moments on an open d shell can be several times too narrow."]}, "run_times": {"this_property": ["Our DFT code, r²SCAN single point with density of states, 2 runs (16 atoms, 72 k-points, 560-point k-mesh for the density of states, spin-polarised): 58 to 64 s each on 16 vCPUs (AMD EPYC).", "Of these, the runs added for the analysis of the shells (methods run: r²SCAN) used 17 vCPU-minutes.", "Of these, the runs added for the analysis of the band edges (methods run: r²SCAN) used 15 vCPU-minutes.", "A calculation may also rest on runs that weren't added for it."]}}